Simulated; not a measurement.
{"formula": "LiSrSi2", "space_group": "Pnma", "property": "band gap", "method": {"name": "HSE06, without phonons or spin–orbit coupling", "program": "dft", "known_error": "In our tests HSE06 closed several narrow gaps, of up to 0.3 eV, and an optical one of 0.75 eV. A zero can also be false where the real crystal has a lower symmetry."}, "structure": {"cell": {"a": 7.02, "b": 4.446, "c": 11.42}, "sites": [["Li", "4c", 0.1219, 0.25, 0.0605], ["Sr", "4c", 0.1354, 0.25, 0.359], ["Si", "4c", 0.0326, 0.25, 0.8343], ["Si", "4c", 0.1997, 0.25, 0.6535]], "relaxed_in": "r²SCAN", "starting_structure": "a calculated one from the Open Quantum Materials Database"}, "values": {"band_gap_eV": 0.0}, "ground_state": {"method": "r²SCAN", "program": "dft", "energy_above_hull_meV_per_atom": 0, "band_gap_eV": 0.0, "magnetic_order": "none"}, "run_times": {"this_property": ["HSE06 single point with band energies (16 atoms, 48 k-points, bands at 3 k-points): 22 s on 16 vCPUs (Intel Xeon)."]}}